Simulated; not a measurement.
{"formula": "AlSCl", "space_group": "C2/m", "property": "orbital make-up of the electronic states", "method": {"name": "r²SCAN+rVV10, with Löwdin's projections of the states", "program": "our DFT code", "known_error": "In our tests on 61 crystals, our DFT code and VASP agreed within 0.05 eV on a centre and 1 point on a share nine times in ten, but another choice of orbitals often changes a share by 10 to 60% of itself, and typically moves a centre by 0.1 eV, or by 0.3 for an early metal's d and 0.7 for a metal's p."}, "notes": ["Our DFT code projects the states on free atoms' orbitals, made orthogonal by Löwdin's method, and our own script averages over energy, so counts and shares are approximate.", "A shell's centre is the mean energy of the middle 80% of its filled states, over all its element's atoms, and its marks are the means around their 10% and 90% points. Its count includes its share of the bonds, so a formally empty shell has one too.", "Energies are from the valence-band top, and states are counted down to −17 eV. A shell may have gaps between its marks, so its centre is a mean and needn't be a level. Weight in a distant band can pull a mark far out, and the centre too.", "The shares of the highest filled and the lowest empty state are means over any states that are degenerate with them. Those within 0.3 eV can differ, since a flatter band nearby can outweigh that state.", "The remaining notes are on the crystal's structure and ground state.", "The gap in r²SCAN+rVV10 is typically 20 to 30% too narrow, by our tests."], "caution": "Some of these results are doubtful; see the notes after them.", "structure": {"cell": {"a": 13.65, "b": 3.652, "c": 6.458, "beta": 118.11}, "sites": [["Al", "4i", 0.173, 0, 0.0444], ["S", "4i", 0.3645, 0, 0.1934], ["Cl", "4i", 0.1165, 0, 0.2957]], "relaxed_in": "r²SCAN+rVV10", "starting_structure": "a calculated one from the Open Quantum Materials Database"}, "values": {"filled_shells": {"Al 3p": {"electrons_per_atom": 1.5, "centre_eV": null, "lower_mark_eV": null, "upper_mark_eV": -1.6}, "S 3p": {"electrons_per_atom": 4.7, "centre_eV": -1.94, "lower_mark_eV": -4.5, "upper_mark_eV": -0.5}, "Cl 3p": {"electrons_per_atom": 5.4, "centre_eV": -1.79, "lower_mark_eV": -3.7, "upper_mark_eV": -0.7}}, "shares_within_0.3_eV_of_the_valence_band_top_percent": {"S 3p": 80, "Cl 3p": 16, "Al 3p": 1, "the rest": 3}, "shares_within_0.3_eV_of_the_conduction_band_bottom_percent": {"Al 3p": 35, "S 3p": 5, "Cl 3p": 1, "the rest": 58}, "shares_of_the_highest_filled_state_percent": {"S 3p": 79, "Cl 3p": 18, "the rest": 2}, "shares_of_the_lowest_empty_state_percent": {"Al 3p": 38, "S 3p": 4, "Cl 3p": 1, "the rest": 57}}, "ground_state": {"method": "r²SCAN+rVV10", "program": "our DFT code", "energy_above_hull_meV_per_atom": 20, "magnetic_order": "none"}, "notes_on_the_results": {"notes": ["Part of Al 3p lies far down, among the s bands, which pull its lower mark down to −13.7 eV, and can pull its centre too, which comes out at −6.23 eV, so neither is given as a value.", "The rest of the states lies in shells that aren't named, such as most elements' outer s, or in no orbital, as between the atoms. At the conduction-band bottom it is so large that the named shells are a poor description."]}, "run_times": {"this_property": ["Our DFT code, r²SCAN+rVV10 single point with density of states (6 atoms, 245 k-points, 2,560-point k-mesh for the density of states): 9 s on 16 vCPUs (AMD EPYC)."]}}